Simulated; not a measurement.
{"formula": "Ag3WCl8", "space_group": "C222", "property": "refractive index and optical absorption", "method": {"name": "r²SCAN+U+rVV10 by independent particles, moved to HSE06's gap, without excitons, local fields, phonons or spin–orbit coupling", "program": "dft", "known_error": "We have no test on magnets, and in our tests on 54 other crystals with direct gaps over 1.2 eV, it missed the refractive index measured below the gap by 3% on average."}, "notes": ["In a magnet one shift for all transitions is crude, and those within an ion's own shell, which colour many such crystals, are missing. If p, d or f levels of W form a band edge, spin–orbit coupling mixes them, which can brighten a weak or forbidden transition, though not one that parity forbids.", "Spin–orbit coupling, which is left out, may change the gap and this spectrum.", "The onsets share the error of HSE06's gap. In our one test on a magnet of a 4d or 5d metal HSE06's gap was about 2 eV wider than the measured one, and in 44 magnetic insulators of 3d metals it missed by 0.7 eV on average.", "Coordinates of k are in the reciprocal axes of the conventional cell.", "The remaining notes are on the crystal's structure and ground state.", "The magnetic orders were compared without spin–orbit coupling, which is strong on W, and can change which is lowest.", "r²SCAN+U+rVV10 can choose the wrong magnetic order, or give one to a crystal that really has none.", "A U can give moments to a compound with one d electron that really has none, as it does the metal SrVO₃, and VO₂, whose ions really pair."], "caution": "The crystal's structure or ground state is in some doubt; see the notes after the results.", "values": {"refractive_index_at_long_wavelengths": 2.22, "electronic_permittivity": 4.91, "refractive_index_at_589_nm": 2.33, "refractive_index_at_589_nm_by_polarisation": {"along a": 2.29, "along b": 2.32, "along c": 2.38}, "birefringence_at_long_wavelengths": 0.085, "birefringence_at_589_nm": 0.093, "abbe_number": null, "onset_of_direct_absorption_at_1_per_μm_eV": 1.19, "onset_above_band_gap_eV": 0.23, "onset_of_direct_absorption_at_10_per_μm_eV": 2.37, "direct_absorption_at_589_nm_per_μm": 4.2, "efficiency_of_an_ideal_solar_cell_0.5_μm_thick_by_direct_absorption_percent": 24.3}, "structure": {"cell": {"a": 8.859, "b": 8.246, "c": 8.306}, "sites": [["Ag", "2a", 0, 0, 0], ["Ag", "4k", 0.25, 0.25, 0.8719], ["W", "2d", 0, 0, 0.5], ["Cl", "4g", 0, 0.3007, 0], ["Cl", "4h", 0, 0.2762, 0.5], ["Cl", "8l", 0.1936, 0.0115, 0.3007]], "relaxed_in": "r²SCAN+U+rVV10 (U = 3 eV on W)", "starting_structure": "a calculated one from the Alexandria database"}, "ground_state": {"method": "r²SCAN+U+rVV10", "program": "dft", "energy_above_hull_meV_per_atom": 55, "magnetic_order": "ferromagnetic", "kind_of_order_is_decided_in_this_method": false}, "notes_on_the_results": {"notes": ["Every transition is moved up by 0.49 eV, which makes the least direct gap 1.19 eV, as in HSE06. The band gap in HSE06 is 0.96 eV, and without phonons nothing is absorbed between the two.", "The transition across r²SCAN+U+rVV10's least direct gap, at the zone-boundary point k = (0.5, 0.5, 0), is weak: its Kane energy 2|p|²/m is 0.01 eV, as a mean over polarisations (0.00 along a, 0.01 along b and 0.02 along c). That is summed over the 2 transitions within about 0.03 eV of the lowest. No transition at that point up to 3.0 eV higher has a mean Kane energy of 1 eV.", "Up to 8 eV, the mean ε₂, smoothed by 0.1 eV, has 5 peaks, of which the lowest in energy and the most prominent are 1.3 at 1.9 eV, 2.6 at 2.5 eV, 2.8 at 4.5 eV and 2.9 at 6.4 eV.", "Light of 589 nm lies above the direct gap, so the index there is the real part of a complex one, which we haven't tested and which can change fast with the wavelength. The mean index doesn't rise from 656 nm to 486, where it is 2.30 and 2.24, so it has no Abbe number.", "Sunlight (AM1.5G) offers 50.3 mA/cm² above the band gap of 0.96 eV, of which a film 500 nm thick on a mirror, with no reflection at its front, absorbs 39.5 by direct transitions. With only the radiative loss of a perfect absorber with that gap, a film's efficiency would be 24.3%.", "The remaining notes are on the crystal's structure and ground state.", "The magnetic order is undecided, since the lowest states are too close to rank with confidence.", "The gap depends on the order: in r²SCAN+U+rVV10 and on the same k-points, another state, with opposed spins and no net moment, has a gap that is 0.11 eV wider.", "The gap in r²SCAN+U+rVV10 may be too narrow, but a U on Mo or W can also open a gap in a crystal that is really a metal."]}, "run_times": {"this_property": ["HSE06 single point with band energies, 2 runs (12 atoms, 32 k-points, bands at 3 k-points, spin-polarised): 86 to 90 s each on 16 vCPUs (Intel Xeon).", "PBEsol+U single point, 2 runs (12 atoms, 8 k-points, spin-polarised): 11 to 12 s each on 4 vCPUs (Intel Xeon).", "PBEsol+U search for the lowest filling of the orbitals (12 atoms, 8 k-points, spin-polarised, light settings): 1.8 min on 4 vCPUs (Intel Xeon).", "r²SCAN+U+rVV10 single point with independent-particle optics (12 atoms, 144 k-points, 36-point k-mesh for the optics, 125 bands, k·p interpolation between the k-points, spin-polarised): 96 s on 16 vCPUs (Intel Xeon).", "r²SCAN+U+rVV10 single point with independent-particle optics (12 atoms, 144 k-points, 1 k-point for the optics, 24 empty bands, spin-polarised): 67 s on 16 vCPUs (Intel Xeon).", "Together these used 99 vCPU-minutes."]}}